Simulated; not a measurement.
{"fragment": "PF2O", "formula": "POF2", "face": "Pt(111)", "about": "Part of a network of reactions for the thermal atomic layer deposition of Pt on itself. The slab was cut from the crystal at rev-vdW-DF2's lattice (a = 3.954 Å), and is 6.8 Å thick, with its lowest 50% of atoms held. In rev-vdW-DF2's tests of this slab with Cl, CO and an adatom, a finer k-mesh than the energies' moved an energy of adsorption by up to 0.02 eV (1.5%), a wider cell (where the site was the same) by 0.03 eV (1.7%), and more held layers by 0.04 eV (2.7%), where the percentages are of those energies' mean size.", "method": "Plane-wave PAW DFT. rev-vdW-DF2 made the structures and vibrations, from starts that learned potentials proposed, and r²SCAN+rVV10, optB88-vdW and RPBE are single points on those structures. optB88-vdW is close kin to rev-vdW-DF2, so their agreement shows little, and RPBE has no dispersion, so it binds large fragments too weakly. A star marks what is adsorbed. Each fragment is alone in its cell on a clean face, where a film that grows is crowded and rough. Energies are electronic, with no zero-point energy unless they say so. The slab is Pt76, with its lowest 38 atoms held, in a cell of 1.29 nm² by 22.5 Å, with a dipole correction. Its k-mesh is 2×2 shifted for structures and 3×3 shifted for energies, which are extrapolated from a Gaussian smearing of 0.2 eV. Each energy had a search for lower electronic states. rev-vdW-DF2's also tested for a magnet, and the other methods have spin only where it found one. Free molecules and solids were relaxed in rev-vdW-DF2 too, in cells and meshes of their own, and each method has one cutoff for them and the slab. Atoms count as bonded within 1.22 times the sum of their covalent radii plus 0.1 Å, and hollows of different stacking aren't told apart. Wavenumbers are with the slab held still, so by the reduced mass the stretch of a bond to one of its atoms is too low, by up to about half where that atom is much the lighter.", "search": "The learned potential PET-MAD relaxed 112 starts, which were made by docking it at random sites. It then tried 64 changes to the lowest. Another learned potential relaxed 144 more starts. DFT relaxed 2 of the proposed structures.", "known_errors": ["Against 9 binding energies of H, O and small molecules on Ru, Rh and Ir, derived from measurements, the mean absolute error was 0.33 eV (29% of the mean size) in rev-vdW-DF2, 0.49 (43%) in r²SCAN+rVV10, 0.33 (29%) in optB88-vdW and 0.29 (25%) in RPBE. In rev-vdW-DF2, all of them were too strong. RPBE's error is mostly that of NH₃ and two alkanes, which it binds too weakly or not at all. In rev-vdW-DF2, 7 differences between them of over 0.2 eV (0.61 on average) were 25% off, and 100% had the right sign. So rev-vdW-DF2 missed our pass mark (0.2 eV and 25%, with differences under 50% off and 85% right in sign). Trends between faces are barely tested. No measured case had a halogen, a precursor or a large ligand, or was on Mo or a compound.", "A random 75 early fragments were searched again, about three times as hard and from another seed. In rev-vdW-DF2 that found a state over 0.1 eV lower (3% of a mean formation energy) in 6 of them, by at most 0.8 eV. The larger ones among them had had about 50 to 65 starts on PET-MAD, where later ones have 112."], "first_starts_that_became_something_else_on_PET-MAD": {"PFO* + F*": 3, "PF2* + O*": 1}, "formation_energy_eV": {"reaction": "H2O(g) + PH3(g) + 2 HF(g) → PF2O* + 3.5 H2(g)", "rev-vdW-DF2": -2.63, "r²SCAN+rVV10": -3.14, "optB88-vdW": -2.75, "RPBE": -1.47, "range": "1.67 eV, 67% of their mean size (0.51 eV without RPBE)", "signs": "agree"}, "in_rev-vdW-DF2": {"bonded": "O to 1 Pt; P to 1 Pt", "bonds_to_the_slab_Å": {"O1–Pt(s)": [2.19], "P2–Pt(s)": [2.2]}, "own_bonds_Å": {"O1–P2": 1.53, "P2–F3": 1.57, "P2–F4": 1.57}, "bader_charge_e": -0.09, "bader_charges_e": {"O1": -1.29, "P2": 2.79, "F3": -0.79, "F4": -0.79}, "work_function_eV": {"clean": 5.95, "with_it": 6.08}, "d_band_centre_of_the_bonded_atoms_when_clean_eV": -2.18, "largest_move_of_a_slab_atom_Å": 0.14, "wavenumbers_cm-1": "43 82 97 174 193 280 346 384 536 815 836 1016", "poses_and_their_eV_above_it_on_the_structures_mesh": [["O to 1 Pt; P to 1 Pt", 0.0], ["O to 1 Pt", 1.6]], "structure_Å": "O1 0.00 0.00 2.18; P2 -1.40 0.62 2.16; F3 -2.33 -0.28 3.06; F4 -1.38 1.89 3.09; Pt(s) 0.53 -0.14 0.05; Pt(s) -2.15 1.00 0.13"}, "run_times": ["a search for a fragment's poses with the learned potential PET-MAD (80 atoms): 479 s on 16 vCPUs (AMD EPYC).", "relaxations with a learned potential, and not DFT (80 atoms): 12 s on one shared H100.", "rev-vdW-DF2 relaxation of a slab, 3 runs (76 to 80 atoms): 85 to 302 s each on 16 vCPUs (AMD EPYC, Intel Xeon).", "rev-vdW-DF2 single point on a slab, with a search for lower electronic states, 3 runs (76 to 80 atoms): 46 to 1,195 s each on 16 vCPUs (AMD EPYC, Intel Xeon).", "r²SCAN+rVV10 single point on a slab, with a search for lower electronic states, 2 runs (76 to 80 atoms): 208 to 815 s each on 16 vCPUs (AMD EPYC, Intel Xeon).", "optB88-vdW single point on a slab, with a search for lower electronic states, 2 runs (76 to 80 atoms): 71 to 124 s each on 16 vCPUs (AMD EPYC).", "RPBE single point on a slab, with a search for lower electronic states, 2 runs (76 to 80 atoms): 78 to 117 s each on 16 vCPUs (AMD EPYC, Intel Xeon).", "rev-vdW-DF2 force constants of an adsorbate by finite differences in the DFT code (80 atoms): 703 s on 16 vCPUs (AMD EPYC)."]}